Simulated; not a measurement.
{"formula": "RbK2PrV2O8", "space_group": "P-3m1", "property": "relaxed structure and formation energy", "method": {"name": "r²SCAN", "program": "our DFT code", "known_error": "On compounds of trivalent lanthanides with 4f in the core in our tests, it missed measured volumes by 1.5% and five formation enthalpies by 0.1 eV per atom on average. Its competing phases and elements may have used any of our builds. Put on one zero, their energies agreed within 0.13 meV per atom in nine of ten, but about one magnetic run in fifty ended in another state."}, "notes": ["A learned potential took the relaxation's first steps, and DFT finished it. No distortion of lower symmetry was looked for, except any that an order of spins or orbitals brings, so the crystal may be unstable against one.", "The hull is built from a list of measured and predicted phases of these elements, in the same method. Most of those were relaxed by a learned potential and then loosely by DFT, which in a few left the potential's cell as it was.", "A label such as O1 counts that element's sites, in the structure's order.", "Our list of phases has no other structure of this formula, so none was compared.", "Pr is calculated as trivalent, with its 4f electrons held in the core, so their moment and levels are left out. Its PAW file is pslibrary's, regenerated with an added f projector that was set by agreement with VASP.", "Holding 4f in the core leaves false steps in formation energy from one lanthanide to the next. In our tests against measurement, and relative to La₂O₃, the sesquioxides in plain r²SCAN are bound too weakly by 0.4 eV for each Pr, 0.25 for Nd and 0.1 for Sm, and too strongly by up to 0.1 for Tb to Er and 0.2 for Tm. Gd's and Lu's, with 4f in the valence, are 0.15 and 0.2 too weak on that scale. The steps are smaller in alloys. The energy above the hull mostly cancels these steps. A frozen 4f shell overstates the lanthanides' contraction. In our r²SCAN tests against measured cells, insulators' volumes were typically 2% too large with Pr or Nd and 1 to 2% too small with Dy to Tm, against 0.5% too large with Y, La or Lu. Pr's filled 4f level can really lie above the anions' bands, and narrow the gap greatly. Pr₂O₃'s measured optical gap is 3.9 eV (quoted by Boust et al., arXiv:2110.00400), while in our test HSE06 gave 5.3 with Pr's 4f shell frozen.", "The gap in r²SCAN is usually too narrow, unless a real 4f level lies inside it."], "structure": {"cell": {"a": 6.075, "c": 7.752}, "sites": [["Rb", "1a", 0, 0, 0], ["K", "2d", "1/3", "2/3", 0.3073], ["Pr", "1b", 0, 0, 0.5], ["V", "2d", "1/3", "2/3", 0.7636], ["O", "2d", "1/3", "2/3", 0.9763], ["O", "6i", 0.1791, 0.8209, 0.6847]], "relaxed_in": "r²SCAN", "before_relaxation": {"source": "a calculated one from the Materials Project", "space_group": "P-3m1", "cell": {"a": 6.18, "c": 7.919}, "sites": [["Rb", "1a", 0, 0, 0], ["K", "2d", "1/3", "2/3", 0.2931], ["Pr", "1b", 0, 0, 0.5], ["V", "2d", "1/3", "2/3", 0.7551], ["O", "2d", "1/3", "2/3", 0.9676], ["O", "6i", 0.1783, 0.8217, 0.6782]]}}, "values": {"formation_energy_eV_per_atom": -2.742, "energy_above_hull_meV_per_atom": 23, "band_gap_eV": 3.82, "gap_is_direct": false, "least_direct_gap_eV": 3.88, "density_g_per_cm3": 3.58, "volume_Å3_per_atom": 17.7, "magnetic_order_without_4f_moments": "none", "dimensions_of_bonding": 3, "is_polar": false, "nearest_neighbours_Å": {"V–O": 1.65, "Pr–O": 2.37, "K–O": 2.57, "Rb–O": 3.09}, "neighbours": {"Rb": "12 O (6 at 3.09 and 6 at 3.51 Å)", "K": "10 O (1 at 2.57, 6 at 3.04 and 3 at 3.35 Å)", "Pr": "6 O at 2.37 Å [PrO₆ octahedron]", "V": "4 O (1 at 1.65 and 3 at 1.73 Å) [VO₄ tetrahedron]", "O1": "1 V at 1.65 Å, 1 K at 2.57 Å and 3 Rb at 3.51 Å", "O2": "1 V at 1.73 Å, 1 Pr at 2.37 Å, 3 K (2 at 3.04 and 1 at 3.35 Å) and 1 Rb at 3.09 Å"}, "shortest_distances_of_other_pairs_Å": {"K–V": 3.54, "K–Pr": 3.81, "Rb–Pr": 3.88, "Rb–V": 3.96}, "lowest_mixture_of_other_formulas": [{"formula": "K3PrV2O8", "space_group": "P2_1/m", "share_of_atoms": 0.667, "formation_energy_eV_per_atom": -2.778, "structure_is_by_analogy": true}, {"formula": "Rb3PrV2O8", "space_group": "P-3m1", "share_of_atoms": 0.333, "formation_energy_eV_per_atom": -2.739, "structure_is_by_analogy": true}], "energy_above_that_mixture_meV_per_atom": 23}, "notes_on_the_results": {"notes": ["Through its 6 O, Pr shares corners with 6 V. Through its 4 O, V shares corners with 3 Pr. That count leaves out Rb and K.", "The formation energy is relative to bcc Rb, bcc K, double hcp Pr, bcc V and O₂ molecules.", "No moments survive from a start with parallel spins.", "The band gap is indirect, from M to Γ. The least direct gap lies at Γ."]}, "run_times": {"relaxation_and_ground_state": ["The learned potential PET-OMat, first guess at the structure, which DFT may not use (14 atoms): 7 s on 4 vCPUs (Intel Xeon).", "Our DFT code, r²SCAN single point, 2 runs (14 atoms): 13 s (36 k-points, spin-polarised) and 17 s (144 k-points) on 4 vCPUs (Intel Xeon).", "Our DFT code, r²SCAN relaxation (14 atoms, 36 k-points, 6 steps): 11 s on 4 vCPUs (Intel Xeon).", "Our DFT code, r²SCAN single point with band energies, 2 runs (14 atoms, 36 k-points): 9 s (bands at 13 k-points) and 16 s (bands at 38 k-points) on 4 vCPUs (Intel Xeon).", "Together these used 4.9 vCPU-minutes."]}}